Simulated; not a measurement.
{"material": "Ni(001) on Zr-ended SrZrO₃(101) (orthorhombic perovskite structure)", "family": "metal films on oxides and halides", "design": {"metal": "Ni(001)", "substrate": "SrZrO3(101):Zr"}, "interface": "Ni(001) on Zr-ended SrZrO₃(101) (orthorhombic perovskite structure)", "metal_structure": "fcc", "model": "A clean film on a clean face, at 0 K. It is strained to a common cell with at least six of its atoms to a layer, and never to a smaller one or a multiple of that, even where the two lattices match, so it usually meets the face at many different sites. The work of adhesion is the work to part them, or twice the metal's surface energy if that is less. The contact angle follows from it by the Young–Dupré equation.", "method": "r²SCAN+rVV10 with PAW at 450 eV, in the DFT code. The learned potential PET-MAD searched for the face's reconstruction and the film's placing, and DFT relaxed the lowest that it found, with the ceramic's lower half held and the film's outer layers rigid. There is no dipole correction. Each material's crystal and surface energy, and an insulator's band edges, were calculated once beforehand, and aren't among this design's timed runs.", "check_against_measurements": {"summary": "The work of adhesion was compared with published wetting, mostly read at second hand (Harding 1970, Ogino 1973, Li 1992, Gladkikh 2015, and others). Nearly all is of liquid drops, whose works were divided by 0.78, the median ratio of the liquids' measured tensions to the calculated surface energies. On 46 pairs, changes were 0.73 J/m² off, against 0.84 for predicting none, but changes of substrate alone were no better than predicting none, and Fe, Co and Ni on silica came out about 1 J/m² too low. So the least change is supported only for a change of metal. A single contact angle, fitted to all pairs, does better, at 0.60. Pairs that reacted in the laboratory were left out, though some are allowed here, such as Ti on MgO. The angle was not scored, and the height and the barrier are unchecked. Three pairs that were found later, on Y₂O₃ and BaTiO₃, were missed by 0.4 to 0.6 J/m², and leave those figures nearly as they are. Only 16 of the listed crystals were compared, so the rest are unchecked, as are films of Sb, Bi and compounds.", "properties": {"work of adhesion": {"bar": "missed, with an error in a change of 0.73 J/m² where at most 0.45 was allowed, and 73% of signs right where 80% were needed", "least_change_taken_as_resolved": "0.8 J/m²"}}, "failed": {"a work of adhesion's change between two substrates": "an error in a change of 0.68 J/m², against a bar of 0.45 and 0.60 for predicting no change"}}, "known_limit": "The work to part is the strained film's, while the metal's surface energy is the unstrained one. The contact angle, the cap on the work of adhesion and any interface energy therefore mix the two, and may be biased where the strain changes the film's area by over 5%, as it does in this cell. The size of that bias wasn't calculated.", "warnings": ["This face's ending names its highest atoms, or an ionic crystal's highest cation, which needn't make up its whole outer plane.", "The pair was screened for reactions by a potential with no spin, which can miss this metal's."], "work_of_adhesion_J_per_m2": 1.64, "work_to_part_J_per_m2": 1.64, "work_to_part_before_sides_relax_J_per_m2": 2.3, "work_to_part_by_PET_MAD_J_per_m2": 1.23, "given_back_as_sides_relax_J_per_m2": {"film": 0.27, "ceramic": 0.4}, "contact_angle_degrees": 116, "metal_surface_energy_J_per_m2": 2.91, "ceramic_surface_energy_mean_of_both_faces_J_per_m2": 1.44, "first_layer_above_highest_ceramic_atom_angstrom": 1.66, "first_layer_to_nearest_ceramic_atom": {"Ni–Sr": {"least_angstrom": 3.9, "mean_angstrom": 4.69, "film_atoms": 25, "film_atoms_near_the_least": 4, "near_means_within_angstrom": 0.35}, "Ni–O": {"least_angstrom": 1.86, "mean_angstrom": 2.65, "film_atoms": 25, "film_atoms_near_the_least": 10, "near_means_within_angstrom": 0.35}, "Ni–Zr": {"least_angstrom": 2.66, "mean_angstrom": 2.99, "film_atoms": 25, "film_atoms_near_the_least": 15, "near_means_within_angstrom": 0.35}}, "in_the_top_angstrom_of_a_cell_of_the_bare_face": "8 O and 4 Zr", "area_angstrom2": 134.3, "film_principal_strains": [-0.0534, -0.0552], "angle_as_laid_between_film_shortest_in_plane_bond_and_face_shortest_repeat_degrees": 8.1, "k_mesh": [2, 2, 1], "electron_barrier_with_HSE06_edges_eV": 2.27, "ceramic_HSE06_gap_on_its_mesh_eV": 5.34, "barrier_range_over_the_middle_atoms_eV": 0.53, "barrier_definition": "The bulk's HSE06 conduction edge, lined up on the electrostatic potential at the slab's middle atoms, less the slab's r²SCAN+rVV10 Fermi level. The range is the span of those atoms' line-ups. That span is between single sites of a thin, relaxed slab, and isn't the mean's error. In 173 test designs the innermost atoms alone moved the mean by at most about 0.25 eV.", "bulk_HSE06_and_r2SCAN_edges_seconds_on_16_CPUs": 61, "crystals": ["SrZrO₃ is indexed in Pnma, with a = 5.824 Å, b = 8.187 Å, c = 5.776 Å, as DFT relaxed it. It started from the Crystallography Open Database's entry 1528398, which PET-MAD relaxed first."], "structure_relaxed_by_PET_MAD": {"cell_angstrom": [[-8.203, 8.187, 0.0], [-8.203, -8.187, 0.0], [0.0, 0.0, 25.004]], "elements": ["Sr", "Sr", "Sr", "Sr", "O", "O", "O", "O", "O", "O", "O", "O", "Sr", "Sr", "Sr", "Sr", "O", "O", "O", "O", "O", "O", "O", "O", "Zr", "Zr", "Zr", "Zr", "Zr", "Zr", "Zr", "Zr", "O", "O", "O", "O", "O", "O", "O", "O", "Sr", "Sr", "Sr", "Sr", "O", "O", "O", "O", "O", "O", "O", "O", "Sr", "Sr", "Sr", "Sr", "O", "O", "O", "O", "O", "O", "O", "O", "Zr", "Zr", "Zr", "Zr", "Zr", "Zr", "Zr", "Zr", "O", "O", "O", "O", "O", "O", "O", "O", "Ni", "Ni", "Ni", "Ni", "Ni", "Ni", "Ni", "Ni", "Ni", "Ni", "Ni", "Ni", "Ni", "Ni", "Ni", "Ni", "Ni", "Ni", "Ni", "Ni", "Ni", "Ni", "Ni", "Ni", "Ni", "Ni", "Ni", "Ni", "Ni", "Ni", "Ni", "Ni", "Ni", "Ni", "Ni", "Ni", "Ni", "Ni", "Ni", "Ni", "Ni", "Ni", "Ni", "Ni", "Ni", "Ni", "Ni", "Ni", "Ni", "Ni", "Ni", "Ni", "Ni", "Ni", "Ni", "Ni", "Ni", "Ni", "Ni", "Ni", "Ni", "Ni", "Ni", "Ni", "Ni", "Ni", "Ni", "Ni", "Ni", "Ni", "Ni", "Ni", "Ni", "Ni", "Ni", "Ni", "Ni", "Ni", "Ni", "Ni", "Ni", "Ni", "Ni", "Ni", "Ni", "Ni", "Ni", "Ni", "Ni", "Ni", "Ni", "Ni", "Ni", "Ni", "Ni", "Ni", "Ni", "Ni", "Ni", "Ni"], "positions_angstrom": [[-10.205, -2.046, 5.512], [-10.205, 6.142, 5.512], [-6.499, 6.141, 5.531], [-6.499, -2.046, 5.531], [-3.818, 3.743, 5.502], [-12.02, 3.743, 5.502], [-3.817, 0.35, 5.502], [-12.02, 0.35, 5.502], [-8.404, -3.688, 5.5], [-8.404, 4.5, 5.5], [-8.404, -0.404, 5.501], [-8.404, 7.784, 5.501], [-5.771, 2.047, 5.718], [-13.973, 2.047, 5.718], [-10.179, -6.14, 5.717], [-10.179, 2.047, 5.717], [-7.9, 2.047, 7.051], [-7.9, -6.14, 7.051], [-6.089, 4.44, 7.231], [-6.089, -3.747, 7.231], [-14.292, -0.345, 7.231], [-6.089, -0.345, 7.231], [-11.822, -2.046, 7.321], [-3.619, -2.046, 7.321], [-8.147, 0.014, 7.489], [-16.35, 0.014, 7.489], [-8.147, 4.08, 7.488], [-8.147, -4.107, 7.488], [-4.026, -0.005, 7.489], [-12.229, -0.005, 7.489], [-12.229, -4.088, 7.489], [-12.229, 4.1, 7.489], [-4.418, 2.047, 7.766], [-12.62, 2.047, 7.766], [-10.184, -4.418, 7.832], [-10.184, 3.769, 7.832], [-1.981, 0.325, 7.832], [-10.184, 0.325, 7.832], [-8.363, -2.047, 7.92], [-8.363, 6.141, 7.92], [-6.181, 6.114, 9.482], [-6.186, -2.009, 9.442], [-10.309, -1.99, 9.549], [-2.057, -2.084, 9.526], [-7.803, 3.761, 9.599], [-7.823, -4.476, 9.535], [-7.765, 0.338, 9.585], [-16.004, 0.328, 9.597], [-12.572, -3.805, 9.614], [-4.281, -3.655, 9.653], [-12.564, -0.32, 9.625], [-4.288, -0.377, 9.638], [-10.068, -6.153, 9.702], [-9.958, 2.046, 9.707], [-6.0, 2.072, 9.825], [-14.216, 2.031, 9.777], [-3.932, 2.014, 11.262], [-12.059, 2.064, 11.058], [-10.199, -3.96, 11.044], [-10.128, 4.122, 11.172], [-10.132, -0.015, 11.204], [-1.95, -0.173, 11.107], [-7.999, 6.148, 11.178], [-8.09, -2.051, 11.012], [-3.905, 0.003, 11.631], [-12.167, 0.081, 11.612], [-8.12, -0.101, 11.613], [-16.357, -0.047, 11.611], [-8.13, 4.166, 11.644], [-8.208, -4.011, 11.493], [-12.148, -4.084, 11.623], [-12.142, 4.014, 11.602], [-8.502, -6.109, 11.777], [-7.94, 1.996, 11.855], [-6.028, 4.097, 11.891], [-6.094, -4.363, 11.71], [-5.961, -0.225, 11.893], [-14.304, 0.379, 11.955], [-12.222, -1.977, 11.912], [-3.845, -2.191, 12.436], [-16.788, -2.092, 14.108], [-19.071, -2.333, 13.946], [-14.65, 0.825, 13.811], [-17.171, 0.189, 14.196], [-19.569, -0.026, 14.221], [-22.053, -0.259, 13.79], [-10.45, 3.48, 14.142], [-12.618, 2.986, 14.187], [-14.634, 3.473, 13.508], [-16.654, 2.38, 13.636], [-18.94, 2.188, 13.955], [-21.345, 2.005, 14.02], [-23.836, 1.77, 13.701], [-13.205, 5.501, 13.973], [-15.627, 5.434, 14.058], [-17.793, 4.559, 14.073], [-20.074, 4.181, 14.237], [-22.399, 4.222, 13.792], [-16.446, -4.346, 14.234], [-16.08, 7.658, 14.202], [-18.234, 6.947, 14.104], [-20.473, 6.409, 13.785], [-14.566, -1.568, 14.107], [-18.123, 9.337, 14.126], [-12.294, 0.689, 14.197], [-15.449, -3.03, 15.911], [-17.764, -3.389, 15.934], [-13.492, -0.45, 15.891], [-15.808, -0.738, 15.935], [-18.138, -1.137, 15.908], [-20.449, -1.457, 15.889], [-9.109, 2.489, 15.937], [-11.411, 2.118, 15.951], [-13.795, 1.865, 15.892], [-16.058, 1.537, 15.838], [-18.383, 1.168, 15.986], [-20.735, 0.847, 15.973], [-23.017, 0.632, 15.842], [-11.83, 4.456, 15.9], [-14.116, 4.202, 15.813], [-16.35, 3.782, 15.778], [-18.64, 3.43, 15.978], [-20.98, 3.141, 16.031], [-23.214, 2.881, 15.832], [-14.524, 6.515, 15.873], [-16.844, 6.069, 15.933], [-19.127, 5.691, 15.894], [-21.404, 5.432, 15.841], [-17.116, 8.399, 16.042], [-19.373, 7.971, 15.947], [-16.758, -2.094, 17.771], [-19.055, -2.422, 17.771], [-14.79, 0.526, 17.771], [-17.087, 0.198, 17.771], [-19.383, -0.129, 17.771], [-21.68, -0.457, 17.771], [-10.524, 3.473, 17.771], [-12.821, 3.146, 17.771], [-15.118, 2.818, 17.771], [-17.415, 2.491, 17.771], [-19.712, 2.163, 17.771], [-22.008, 1.836, 17.771], [-24.305, 1.508, 17.771], [-13.149, 5.438, 17.771], [-15.446, 5.111, 17.771], [-17.743, 4.783, 17.771], [-20.04, 4.456, 17.771], [-22.336, 4.128, 17.771], [-16.43, -4.387, 17.771], [-15.774, 7.403, 17.771], [-18.071, 7.076, 17.771], [-20.368, 6.748, 17.771], [-14.462, -1.767, 17.771], [-18.399, 9.368, 17.771], [-12.493, 0.853, 17.771], [-15.446, -3.077, 19.504], [-17.743, -3.404, 19.504], [-13.477, -0.457, 19.504], [-15.774, -0.784, 19.504], [-18.071, -1.112, 19.504], [-20.368, -1.439, 19.504], [-9.212, 2.491, 19.504], [-11.509, 2.163, 19.504], [-13.806, 1.836, 19.504], [-16.102, 1.508, 19.504], [-18.399, 1.181, 19.504], [-20.696, 0.853, 19.504], [-22.993, 0.526, 19.504], [-11.837, 4.456, 19.504], [-14.134, 4.128, 19.504], [-16.43, 3.801, 19.504], [-18.727, 3.473, 19.504], [-21.024, 3.146, 19.504], [-23.321, 2.818, 19.504], [-14.462, 6.421, 19.504], [-16.758, 6.093, 19.504], [-19.055, 5.766, 19.504], [-21.352, 5.438, 19.504], [-17.087, 8.386, 19.504], [-19.383, 8.058, 19.504]]}, "structure_relaxed_by_DFT": {"cell_angstrom": [[-8.203, 8.187, 0.0], [-8.203, -8.187, 0.0], [0.0, 0.0, 25.004]], "elements": ["Sr", "Sr", "Sr", "Sr", "O", "O", "O", "O", "O", "O", "O", "O", "Sr", "Sr", "Sr", "Sr", "O", "O", "O", "O", "O", "O", "O", "O", "Zr", "Zr", "Zr", "Zr", "Zr", "Zr", "Zr", "Zr", "O", "O", "O", "O", "O", "O", "O", "O", "Sr", "Sr", "Sr", "Sr", "O", "O", "O", "O", "O", "O", "O", "O", "Sr", "Sr", "Sr", "Sr", "O", "O", "O", "O", "O", "O", "O", "O", "Zr", "Zr", "Zr", "Zr", "Zr", "Zr", "Zr", "Zr", "O", "O", "O", "O", "O", "O", "O", "O", "Ni", "Ni", "Ni", "Ni", "Ni", "Ni", "Ni", "Ni", "Ni", "Ni", "Ni", "Ni", "Ni", "Ni", "Ni", "Ni", "Ni", "Ni", "Ni", "Ni", "Ni", "Ni", "Ni", "Ni", "Ni", "Ni", "Ni", "Ni", "Ni", "Ni", "Ni", "Ni", "Ni", "Ni", "Ni", "Ni", "Ni", "Ni", "Ni", "Ni", "Ni", "Ni", "Ni", "Ni", "Ni", "Ni", "Ni", "Ni", "Ni", "Ni", "Ni", "Ni", "Ni", "Ni", "Ni", "Ni", "Ni", "Ni", "Ni", "Ni", "Ni", "Ni", "Ni", "Ni", "Ni", "Ni", "Ni", "Ni", "Ni", "Ni", "Ni", "Ni", "Ni", "Ni", "Ni", "Ni", "Ni", "Ni", "Ni", "Ni", "Ni", "Ni", "Ni", "Ni", "Ni", "Ni", "Ni", "Ni", "Ni", "Ni", "Ni", "Ni", "Ni", "Ni", "Ni", "Ni", "Ni", "Ni", "Ni", "Ni"], "positions_angstrom": [[-10.205, -2.046, 5.512], [-10.205, 6.142, 5.512], [-6.499, 6.141, 5.531], [-6.499, -2.046, 5.531], [-3.818, 3.743, 5.502], [-12.02, 3.743, 5.502], [-3.817, 0.35, 5.502], [-12.02, 0.35, 5.502], [-8.404, -3.688, 5.5], [-8.404, 4.5, 5.5], [-8.404, -0.404, 5.501], [-8.404, 7.784, 5.501], [-5.771, 2.047, 5.718], [-13.973, 2.047, 5.718], [-10.179, -6.14, 5.717], [-10.179, 2.047, 5.717], [-7.9, 2.047, 7.051], [-7.9, -6.14, 7.051], [-6.089, 4.44, 7.231], [-6.089, -3.747, 7.231], [-14.292, -0.345, 7.231], [-6.089, -0.345, 7.231], [-11.822, -2.046, 7.321], [-3.619, -2.046, 7.321], [-8.147, 0.014, 7.489], [-16.35, 0.014, 7.489], [-8.147, 4.08, 7.488], [-8.147, -4.107, 7.488], [-4.026, -0.005, 7.489], [-12.229, -0.005, 7.489], [-12.229, -4.088, 7.489], [-12.229, 4.1, 7.489], [-4.418, 2.047, 7.766], [-12.62, 2.047, 7.766], [-10.184, -4.418, 7.832], [-10.184, 3.769, 7.832], [-1.981, 0.325, 7.832], [-10.184, 0.325, 7.832], [-8.363, -2.047, 7.92], [-8.363, 6.141, 7.92], [-6.2, 6.104, 9.491], [-6.19, -2.008, 9.449], [-10.316, -1.977, 9.544], [-2.038, -2.087, 9.517], [-7.792, 3.756, 9.601], [-7.886, -4.532, 9.516], [-7.763, 0.347, 9.586], [-16.015, 0.322, 9.593], [-12.594, -3.87, 9.632], [-4.238, -3.589, 9.612], [-12.56, -0.351, 9.618], [-4.332, -0.28, 9.648], [-10.12, -6.153, 9.708], [-9.95, 2.039, 9.694], [-5.977, 2.066, 9.862], [-14.251, 2.025, 9.731], [-4.062, 2.002, 11.635], [-12.095, 2.074, 10.997], [-10.238, -3.99, 11.038], [-10.131, 4.097, 11.158], [-10.141, 0.019, 11.244], [-1.981, -0.129, 11.082], [-8.051, 6.147, 11.18], [-8.151, -2.05, 10.966], [-3.934, -0.107, 11.643], [-12.199, 0.106, 11.58], [-8.107, -0.099, 11.586], [-16.378, -0.033, 11.588], [-8.13, 4.143, 11.622], [-8.238, -4.012, 11.443], [-12.187, -4.009, 11.64], [-12.152, 4.027, 11.53], [-8.483, -6.101, 11.782], [-7.895, 1.988, 11.836], [-6.052, 4.156, 11.883], [-6.093, -4.26, 11.522], [-5.99, -0.311, 11.909], [-14.32, 0.332, 11.916], [-12.22, -1.952, 11.914], [-3.832, -2.183, 12.362], [-16.803, -2.074, 14.16], [-19.078, -2.31, 13.953], [-14.625, 0.758, 13.838], [-17.138, 0.25, 14.237], [-19.51, 0.021, 14.252], [-21.996, -0.226, 13.866], [-10.481, 3.481, 14.182], [-12.652, 3.013, 14.227], [-14.534, 3.532, 13.322], [-16.484, 2.444, 13.688], [-18.741, 2.262, 13.933], [-21.055, 1.982, 13.69], [-23.72, 1.754, 13.726], [-13.215, 5.498, 13.992], [-15.611, 5.324, 14.146], [-17.792, 4.585, 14.144], [-20.064, 4.216, 14.283], [-22.389, 4.046, 13.836], [-16.461, -4.374, 14.287], [-16.02, 7.616, 14.254], [-18.217, 7.014, 14.156], [-20.45, 6.471, 13.823], [-14.551, -1.672, 14.146], [-17.995, 9.376, 14.082], [-12.249, 0.744, 14.226], [-15.472, -3.048, 15.933], [-17.797, -3.374, 15.946], [-13.485, -0.469, 15.876], [-15.796, -0.75, 15.93], [-18.136, -1.113, 15.932], [-20.444, -1.432, 15.89], [-9.174, 2.495, 15.976], [-11.442, 2.139, 15.978], [-13.8, 1.832, 15.922], [-16.069, 1.53, 15.908], [-18.414, 1.189, 16.015], [-20.783, 0.865, 15.928], [-23.046, 0.604, 15.915], [-11.864, 4.477, 15.92], [-14.156, 4.157, 15.822], [-16.415, 3.774, 15.868], [-18.718, 3.444, 16.013], [-21.062, 3.104, 15.958], [-23.292, 2.854, 15.916], [-14.517, 6.488, 15.894], [-16.854, 6.082, 15.954], [-19.14, 5.725, 15.916], [-21.417, 5.412, 15.864], [-17.141, 8.404, 16.043], [-19.391, 7.998, 15.988], [-16.783, -2.09, 17.792], [-19.08, -2.418, 17.792], [-14.815, 0.53, 17.792], [-17.112, 0.202, 17.792], [-19.408, -0.126, 17.792], [-21.705, -0.453, 17.792], [-10.549, 3.477, 17.792], [-12.846, 3.15, 17.792], [-15.143, 2.822, 17.792], [-17.44, 2.494, 17.792], [-19.736, 2.167, 17.792], [-22.033, 1.84, 17.792], [-24.33, 1.512, 17.792], [-13.174, 5.442, 17.792], [-15.471, 5.114, 17.792], [-17.768, 4.787, 17.792], [-20.064, 4.46, 17.792], [-22.361, 4.132, 17.792], [-16.455, -4.383, 17.792], [-15.799, 7.407, 17.792], [-18.096, 7.08, 17.792], [-20.393, 6.752, 17.792], [-14.487, -1.763, 17.792], [-18.424, 9.372, 17.792], [-12.518, 0.857, 17.792], [-15.471, -3.073, 19.525], [-17.768, -3.4, 19.525], [-13.502, -0.453, 19.525], [-15.799, -0.78, 19.525], [-18.096, -1.108, 19.525], [-20.393, -1.436, 19.525], [-9.237, 2.494, 19.525], [-11.534, 2.167, 19.525], [-13.83, 1.84, 19.525], [-16.127, 1.512, 19.525], [-18.424, 1.184, 19.525], [-20.721, 0.857, 19.525], [-23.018, 0.53, 19.525], [-11.862, 4.459, 19.525], [-14.158, 4.132, 19.525], [-16.455, 3.804, 19.525], [-18.752, 3.477, 19.525], [-21.049, 3.149, 19.525], [-23.346, 2.822, 19.525], [-14.487, 6.424, 19.525], [-16.783, 6.097, 19.525], [-19.08, 5.769, 19.525], [-21.377, 5.442, 19.525], [-17.112, 8.389, 19.525], [-19.408, 8.062, 19.525]]}, "notes_on_the_results": {"warnings": ["The ceramic's top, from which the height is taken, is at its highest O, and 0.35 Å above the bare face's. Of the atoms in its outer 1 Å, 4 of 16 O have risen by 0.12 to 0.35 Å, 1 of 8 Zr has risen by 0.12 Å and 6 of 16 O have sunk by 0.12 to 0.40 Å. The rest have kept their heights within 0.1 Å."]}, "run_times": ["search of a film's placings with PET-MAD (180 atoms): 223 s on 16 vCPUs (AMD EPYC).", "r²SCAN+rVV10 relaxation of a slab (180 atoms): 1,221 s on 60 vCPUs (AMD EPYC).", "r²SCAN+rVV10 relaxation of a slab, 5 runs (80 to 100 atoms): 108 to 5,303 s each on 16 vCPUs (AMD EPYC, Intel Xeon).", "r²SCAN+rVV10 levels of a slab (180 atoms): 441 s on 60 vCPUs (Intel Xeon)."]}